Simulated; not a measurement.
{"formula": "C22H20CuN4O6", "space_group": "P-1", "property": "electric field gradients and quadrupole couplings", "method": {"name": "r²SCAN+rVV10", "program": "dft", "known_error": "In our tests on 74 crystals, none a known magnet or with a U, 83 quadrupole couplings lay typically 10% from the measured ones, but small ones can be far off, and in four salts with nearly degenerate d orbitals Fe's Mössbauer splittings were mostly 1.6 to 3 times too large."}, "notes": ["The gradients are for atoms at rest. Vzz is the tensor's principal value of largest size. A coupling is the size of eQVzz/h, for the isotope's tabulated quadrupole moment Q (Stone, IAEA, INDC(NDS)-0833, 2021). A site's number counts its element's sites in the structure's order.", "The gradients are those of the magnetic state, whose order, uneven filling of the orbitals or slight distortion can give a site a gradient or an asymmetry that the structure's symmetry forbids. Where it makes a site's atoms differ, the largest is given. An NQR line leaves out the hyperfine field of that order, which would split it.", "Our tests had no ²H, and no ¹⁴N in a molecule. Where water or a CH₃, NH₃ or NH₄ group turns, a measured coupling is an average, and can be far smaller.", "The remaining notes are on the crystal's structure and ground state.", "r²SCAN binds monovalent Cu in oxides too weakly against divalent Cu and the metal, by about 0.1 eV for each Cu atom in our test against measurement. So it makes Cu₂O unstable against CuO and Cu, though the real one is stable.", "Without a U, the gap in r²SCAN+rVV10 of a compound with moments on an open d shell can be several times too narrow.", "r²SCAN+rVV10 can choose the wrong magnetic order, or give one to a crystal that really has none."], "caution": "Some of these results are doubtful; see the notes after them.", "values": {"sites": {"N1": {"Vzz_1e21_V_per_m2": 12.7, "asymmetry": 0.57, "isotope": "14N", "quadrupole_coupling_size_MHz": 6.26, "highest_NQR_line_MHz": 5.59}, "N2": {"Vzz_1e21_V_per_m2": -5.81, "asymmetry": 0.19, "isotope": "14N", "quadrupole_coupling_size_MHz": 2.87, "highest_NQR_line_MHz": 2.29}, "H1": {"Vzz_1e21_V_per_m2": 2.79, "asymmetry": 0.06, "isotope": "2H", "quadrupole_coupling_size_MHz": 0.193, "highest_NQR_line_MHz": 0.148}, "H2": {"Vzz_1e21_V_per_m2": 2.88, "asymmetry": 0.07, "isotope": "2H", "quadrupole_coupling_size_MHz": 0.199, "highest_NQR_line_MHz": 0.153}, "H3": {"Vzz_1e21_V_per_m2": 2.81, "asymmetry": 0.03, "isotope": "2H", "quadrupole_coupling_size_MHz": 0.194, "highest_NQR_line_MHz": 0.147}, "H4": {"Vzz_1e21_V_per_m2": 2.82, "asymmetry": 0.03, "isotope": "2H", "quadrupole_coupling_size_MHz": 0.195, "highest_NQR_line_MHz": 0.147}, "H5": {"Vzz_1e21_V_per_m2": 2.81, "asymmetry": 0.04, "isotope": "2H", "quadrupole_coupling_size_MHz": 0.194, "highest_NQR_line_MHz": 0.147}, "H6": {"Vzz_1e21_V_per_m2": 2.86, "asymmetry": 0.05, "isotope": "2H", "quadrupole_coupling_size_MHz": 0.197, "highest_NQR_line_MHz": 0.151}, "H7": {"Vzz_1e21_V_per_m2": 2.77, "asymmetry": 0.04, "isotope": "2H", "quadrupole_coupling_size_MHz": 0.191, "highest_NQR_line_MHz": 0.146}, "H8": {"Vzz_1e21_V_per_m2": 2.81, "asymmetry": 0.04, "isotope": "2H", "quadrupole_coupling_size_MHz": 0.194, "highest_NQR_line_MHz": 0.147}, "H9": {"Vzz_1e21_V_per_m2": 2.76, "asymmetry": 0.02, "isotope": "2H", "quadrupole_coupling_size_MHz": 0.191, "highest_NQR_line_MHz": 0.144}, "H10": {"Vzz_1e21_V_per_m2": 2.84, "asymmetry": 0.04, "isotope": "2H", "quadrupole_coupling_size_MHz": 0.196, "highest_NQR_line_MHz": 0.149}, "Cu": {"Vzz_1e21_V_per_m2": -2.13, "asymmetry": 0.08, "Vzz_axis": "at 84° to its shortest bond (to O)", "isotope": "63Cu", "quadrupole_coupling_size_MHz": 11.3, "highest_NQR_line_MHz": 5.68}, "C1": {"Vzz_1e21_V_per_m2": 0.57, "asymmetry": 0.81}, "C2": {"Vzz_1e21_V_per_m2": 3.28, "asymmetry": 0.48}, "C3": {"Vzz_1e21_V_per_m2": -3.88, "asymmetry": 0.1}, "C4": {"Vzz_1e21_V_per_m2": 3.29, "asymmetry": 0.89}, "C5": {"Vzz_1e21_V_per_m2": 3.07, "asymmetry": 0.36}, "C6": {"Vzz_1e21_V_per_m2": 2.95, "asymmetry": 0.07}, "C7": {"Vzz_1e21_V_per_m2": 1.22, "asymmetry": 0.53}, "C8": {"Vzz_1e21_V_per_m2": 1.25, "asymmetry": 0.51}, "C9": {"Vzz_1e21_V_per_m2": 3.16, "asymmetry": 0.9}, "C10": {"Vzz_1e21_V_per_m2": 3.37, "asymmetry": 0.34}, "C11": {"Vzz_1e21_V_per_m2": 3.01, "asymmetry": 0.11}, "O1": {"Vzz_1e21_V_per_m2": 16.2, "asymmetry": 0.29, "isotope": "17O", "quadrupole_coupling_size_MHz": 10.0, "highest_NQR_line_MHz": 2.95}, "O2": {"Vzz_1e21_V_per_m2": 10.8, "asymmetry": 0.43, "isotope": "17O", "quadrupole_coupling_size_MHz": 6.69, "highest_NQR_line_MHz": 1.94}, "O3": {"Vzz_1e21_V_per_m2": -13.7, "asymmetry": 0.33, "isotope": "17O", "quadrupole_coupling_size_MHz": 8.46, "highest_NQR_line_MHz": 2.49}}}, "structure": {"cell": {"a": 5.247, "b": 9.942, "c": 10.73, "alpha": 66.53, "beta": 75.11, "gamma": 87.49}, "sites": [["N", "2i", 0.1979, 0.8034, 0.5763], ["N", "2i", 0.2176, 0.8346, 0.9821], ["H", "2i", 0.0209, 0.8129, 0.8472], ["H", "2i", 0.2034, 0.5802, 0.854], ["H", "2i", 0.2413, 0.5445, 0.3441], ["H", "2i", 0.2474, 0.0983, 0.3129], ["H", "2i", 0.3005, 0.4594, 0.5147], ["H", "2i", 0.3402, 0.3821, 0.8762], ["H", "2i", 0.4466, 0.8416, 0.1111], ["H", "2i", 0.502, 0.0271, 0.3979], ["H", "2i", 0.4922, 0.4186, 0.3749], ["H", "2i", 0.4732, 0.9862, 0.2555], ["Cu", "1a", 0, 0, 0], ["C", "2i", -0.0017, 0.7968, 0.4149], ["C", "2i", 0.0668, 0.165, 0.7203], ["C", "2i", 0.1016, 0.3213, 0.4613], ["C", "2i", 0.1576, 0.7625, 0.9101], ["C", "2i", 0.1872, 0.8704, 0.4453], ["C", "2i", 0.2645, 0.6319, 0.9142], ["C", "2i", 0.2943, 0.4442, 0.4206], ["C", "2i", 0.3635, 0.0032, 0.3484], ["C", "2i", 0.3989, 0.7812, 0.0546], ["C", "2i", 0.4451, 0.5711, 0.9942], ["C", "2i", 0.483, 0.3477, 0.938], ["O", "2i", 0.0114, 0.6801, 0.6368], ["O", "2i", 0.0573, 0.9551, 0.1808], ["O", "2i", 0.2238, 0.2426, 0.7363]], "relaxed_in": "r²SCAN+rVV10", "starting_structure": "a measured one from the Crystallography Open Database"}, "ground_state": {"method": "r²SCAN+rVV10", "program": "dft", "energy_above_hull_meV_per_atom": 260, "magnetic_order": "ferromagnetic", "kind_of_order_is_decided_in_this_method": false}, "notes_on_the_results": {"notes": ["By Löwdin's projections, Cu's d orbitals hold 9.33 electrons, and dxy + dx²−y² − (dxz + dyz)/2 − dz² is −0.53, with z along the axis of Vzz. These counts move charge from anions to cations, so they compare only between sites with like neighbours, and to about 0.03 electron. A positive imbalance makes Vzz more positive, but uneven p orbitals, which aren't counted, often outweigh it.", "Where the asymmetry is near 1, Vzz's sign and axis say little.", "The remaining notes are on the crystal's structure and ground state.", "Its volume ends 5% smaller and its cell's a ends 9% shorter than in the measured structure from which it began. The calculation leaves out thermal and zero-point expansion.", "The magnetic order is undecided, since the lowest states are too close to rank with confidence."]}, "run_times": {"this_property": ["r²SCAN+rVV10 single point with electric field gradients (53 atoms, 96 k-points, spin-polarised): 84 s on 16 vCPUs (AMD EPYC).", "r²SCAN+rVV10 single point (53 atoms, 96 k-points, spin-polarised): 1.7 min on 16 vCPUs (AMD EPYC).", "Together these used 49 vCPU-minutes."]}}